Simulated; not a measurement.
{"formula": "Ni7Sn", "space_group": "Fm-3m", "property": "plasma frequency and Fermi velocity", "method": {"name": "r²SCAN", "program": "The DFT code and BoltzTraP2 26.3.1", "known_error": "In our tests on 28 metals, its plasma frequencies missed the measured ones by 13% in the median and were mostly too high, most of all in the magnets Fe and FeSn, at 1.7 and 2.6 times the measured."}, "notes": ["BoltzTraP2 interpolated the bands from 195 irreducible k-points. The sums over the Fermi surface are at 300 K, without spin–orbit coupling. The plasma frequency is Drude's, unscreened. All electrons are taken to have one mean free path λ, which isn't calculated. Correlations that make electrons heavier are left out.", "These are the figures of the magnetic order that is given, and can change much with that order.", "The remaining notes are on the crystal's structure and ground state.", "r²SCAN can give a metal moments that are too large, or that the real one lacks, and can choose the wrong order."], "values": {"plasma_frequency_eV": 3.98, "rms_fermi_velocity_1e5_m_per_s": 3.0, "resistivity_times_mean_free_path_1e-16_ohm_m2": 11.7, "spin_polarisation_of_current_percent": 36}, "structure": {"cell": {"a": 7.195}, "sites": [["Ni", "4a", 0, 0, 0], ["Ni", "24d", 0, 0.25, 0.25], ["Sn", "4b", 0.5, 0.5, 0.5]], "relaxed_in": "r²SCAN", "starting_structure": "a calculated one from the Alexandria database"}, "ground_state": {"method": "r²SCAN", "program": "dft", "energy_above_hull_meV_per_atom": 73, "magnetic_order": "ferromagnetic"}, "notes_on_the_results": {"notes": ["The mean plasma frequency is 3.27 eV for the majority spin and 2.26 eV for the minority spin, which add in squares. In these sums the two spins have 0.12 and 0.66 states per eV and atom, with root-mean-square velocities of 6.26 and 1.85 × 10⁵ m/s. With one relaxation time, the current's spin polarisation is 36%, in favour of the majority spin."]}, "run_times": {"this_property": ["r²SCAN single point with band energies, 2 runs (8 atoms, 1,024 k-points, spin-polarised): 23 s (bands at 35 k-points) and 28 s (bands at 84 k-points) on 4 vCPUs (AMD EPYC).", "r²SCAN single point with band energies, 3 runs (8 atoms, 1,024 k-points, spin-polarised): from 15 s (bands at 195 k-points) to 23 s (bands at 320 k-points) on 16 vCPUs (AMD EPYC), summing to 59 s.", "BoltzTraP2, band interpolation and Boltzmann transport, 3 runs (8 atoms, 16 bands): from 17 s (195 irreducible k-points) to 20 s (84 irreducible k-points) on 4 vCPUs (AMD EPYC), summing to 55 s.", "Together these used 23 vCPU-minutes."]}}